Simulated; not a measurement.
{"formula": "Cu2O3", "space_group": "Fdd2", "property": "elastic stiffness", "method": {"name": "r²SCAN, from the stresses under strains of about 1% with the atoms relaxed, at 0 K", "program": "dft", "known_error": "In our tests of r²SCAN on semiconductors and insulators without moments, the bulk modulus was typically 6% from the measured one (167 crystals), and the shear modulus 4%, mostly too high (57)."}, "notes": ["The constants are the independent ones, in Voigt's notation, with x along a and y in the plane of a and b.", "The first three moduli are a polycrystal's, as Hill's means of Reuss's and Voigt's bounds, and they give the sound speeds and the Debye temperature. The hydrostatic bulk modulus is a single crystal's, in the limit of zero pressure. The minimum conductivity is Cahill's estimate of what vibrations alone would carry in the same solid fully disordered, at high temperature, and isn't the crystal's.", "An elastically stable crystal can still have unstable vibrations."], "caution": "Some of these results are doubtful; see the notes after them.", "values": {"bulk_modulus_GPa": 118, "shear_modulus_GPa": 55.6, "young_modulus_GPa": 144, "poisson_ratio": 0.3, "elastically_stable": true, "elastic_constants_GPa": {"C11": 270, "C12": 81.3, "C13": 80.0, "C22": 277, "C23": 125, "C33": 106, "C44": 92.0, "C55": 34.7, "C66": 93.5}, "density_g_per_cm3": 5.93, "hydrostatic_bulk_modulus_GPa": 100, "bulk_modulus_bounds_GPa": [100, 136], "shear_modulus_bounds_GPa": [42.7, 68.5], "universal_anisotropy_index": 3.4, "bulk_over_shear_modulus": 2.13, "young_moduli_along_x_y_z_GPa": [208, 128, 41.7], "linear_compressibilities_along_x_y_z_per_TPa": [1.09, -1.31, 10.2], "longitudinal_sound_speed_km_per_s": 5.7, "transverse_sound_speed_km_per_s": 3.06, "mean_sound_speed_km_per_s": 3.42, "debye_temperature_K": 476, "minimum_lattice_thermal_conductivity_W_per_m_K": 1.4}, "structure": {"cell": {"a": 9.577, "b": 11.875, "c": 3.446}, "sites": [["Cu", "16b", 0.1165, 0.2031, 0], ["O", "8a", 0, 0, 0.0763], ["O", "16b", 0.018, 0.3318, 0.1223]], "relaxed_in": "r²SCAN", "starting_structure": "a calculated one from the Alexandria database"}, "ground_state": {"method": "r²SCAN", "program": "dft", "energy_above_hull_meV_per_atom": 73, "magnetic_order": "none"}, "notes_on_the_results": {"notes": ["The crystal is so anisotropic that its polycrystal's moduli are only a rough guide.", "The remaining notes are on the crystal's structure and ground state.", "In r²SCAN, a gap as narrow as this crystal's is often half the real one, or less."]}, "run_times": {"this_property": ["r²SCAN relaxation in a fixed cell for the elastic constants, 6 runs (10 atoms, 20×20×20 k-mesh): from 10 min to 13 min (both of those: 5 steps) on 16 vCPUs (AMD EPYC), summing to 69 min."]}}